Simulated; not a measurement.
{"formula": "Ca2Ag4InSn3", "space_group": "P-4m2", "property": "relaxed structure and formation energy", "method": {"name": "r²SCAN", "program": "dft", "known_error": "On alloys and other crystals with few anions or none in our tests, it missed measured formation enthalpies by 0.05 eV per atom and volumes by 1.5% on average. Its competing phases and elements may have used any of our builds. Put on one zero, their energies agreed within 0.13 meV per atom in nine of ten, but about one magnetic run in fifty ended in another state."}, "notes": ["A learned potential took the relaxation's first steps, and DFT finished it. No distortion of lower symmetry was looked for, except any that an order of spins or orbitals brings, so the crystal may be unstable against one.", "The values with spin–orbit coupling rest on a further run, with no atom moved. All the others leave it out.", "The hull is built from a list of measured and predicted phases of these elements, in the same method. Most of those were relaxed by a learned potential and then loosely by DFT, which in a few left the potential's cell as it was.", "In our tests the cohesive energies of 22 transition metals missed by 0.4 eV per atom on average, and a compound carries its elements' errors in proportion.", "The states at the Fermi level are averaged over about 0.1 eV.", "A label such as Ag1 counts that element's sites, in the structure's order.", "The formation energy is relative to fcc Ca, fcc Ag, tetragonal In and grey Sn.", "Our list of phases has no other structure of this formula, so none was compared.", "r²SCAN puts grey tin, the reference for Sn, about 0.1 eV per atom too far below white tin, the metal (against the real difference in Mehl et al., arXiv:2010.07168). So a metal's formation energy can be about 0.1 eV too high for each Sn atom, as our fit to measured intermetallics also finds, with a wide scatter. That changes its energy above the hull only where elemental Sn is a competing phase."], "structure": {"cell": {"a": 4.441, "c": 12.216}, "sites": [["Ca", "2g", 0, 0.5, 0.2404], ["Ag", "1a", 0, 0, 0], ["Ag", "1b", 0.5, 0.5, 0], ["Ag", "2g", 0, 0.5, 0.6443], ["In", "1c", 0.5, 0.5, 0.5], ["Sn", "1d", 0, 0, 0.5], ["Sn", "2g", 0, 0.5, 0.8628]], "relaxed_in": "r²SCAN", "before_relaxation": {"source": "a calculated one from the Alexandria database", "space_group": "P-4m2", "cell": {"a": 4.53, "c": 12.102}, "sites": [["Ca", "2g", 0, 0.5, 0.2356], ["Ag", "1a", 0, 0, 0], ["Ag", "1b", 0.5, 0.5, 0], ["Ag", "2g", 0, 0.5, 0.6429], ["In", "1c", 0.5, 0.5, 0.5], ["Sn", "1d", 0, 0, 0.5], ["Sn", "2g", 0, 0.5, 0.864]]}}, "values": {"formation_energy_eV_per_atom": -0.3, "energy_above_hull_meV_per_atom": 56, "cohesive_energy_eV_per_atom": 3.08, "band_gap_eV": 0.0, "states_at_fermi_level_per_eV_per_atom": 0.42, "unenhanced_sommerfeld_coefficient_mJ_per_K2_per_mol_of_atoms": 1.0, "density_g_per_cm3": 6.77, "volume_Å3_per_atom": 24.09, "magnetic_order": "none", "formation_energy_with_spin_orbit_eV_per_atom": -0.301, "band_gap_with_spin_orbit_eV": 0.0, "states_at_fermi_level_with_spin_orbit_per_eV_per_atom": 0.42, "dimensions_of_bonding": 3, "is_polar": false, "nearest_neighbours_Å": {"Ag–Sn": 2.67, "Ag–In": 2.83, "Ca–Sn": 3.38}, "neighbours": {"Ca": "6 Sn (4 at 3.38 and 2 at 3.87 Å), 8 Ag (4 at 3.44 and 4 at 3.68 Å) and 2 In at 3.87 Å [1 more Sn at 4.61 Å]", "Ag1 and Ag2": "4 Sn at 2.78 Å, 4 Ag at 3.14 Å and 4 Ca at 3.68 Å", "Ag3": "3 Sn (1 at 2.67 and 2 at 2.83 Å), 2 In at 2.83 Å and 4 Ca at 3.44 Å", "In": "4 Ag at 2.83 Å, 4 Sn at 3.14 Å and 4 Ca at 3.87 Å", "Sn1": "4 Ag at 2.83 Å, 4 In at 3.14 Å and 4 Ca at 3.87 Å", "Sn2": "5 Ag (1 at 2.67 and 4 at 2.78 Å) and 4 Ca at 3.38 Å"}, "lowest_mixture_of_other_formulas": [{"formula": "CaAgSn", "space_group": "P-6m2", "share_of_atoms": 0.577, "formation_energy_eV_per_atom": -0.564, "structure_is_by_analogy": true}, {"formula": "Ag3In", "space_group": "Pmmn", "share_of_atoms": 0.215, "formation_energy_eV_per_atom": -0.054, "structure_is_by_analogy": true}, {"formula": "Sn", "share_of_atoms": 0.108}, {"formula": "CaAg6In6", "space_group": "Immm", "share_of_atoms": 0.1, "formation_energy_eV_per_atom": -0.192, "structure_is_from": "Alexandria"}], "energy_above_that_mixture_meV_per_atom": 56}, "notes_on_the_results": {"notes": ["No lower state came from starting with parallel spins."]}, "run_times": {"relaxation_and_ground_state": ["The learned potential PET-MAD, first guess at the structure, which DFT may not use (10 atoms): 10 s on 4 vCPUs (AMD EPYC).", "r²SCAN single point, 5 runs (10 atoms): from 13 s (128 k-points, light settings) to 35 s (384 k-points) on 4 vCPUs (AMD EPYC), summing to 1.8 min.", "r²SCAN relaxation (10 atoms, 144 k-points, 4 steps): 34 s on 4 vCPUs (AMD EPYC).", "r²SCAN single point with band energies (10 atoms, 196 k-points, bands at 111 k-points): 17 s on 16 vCPUs (AMD EPYC).", "r²SCAN single point with density of states (10 atoms, 147 k-points, 1,176-point k-mesh for the density of states): 18 s on 16 vCPUs (AMD EPYC).", "r²SCAN+SOC single point with density of states (10 atoms, 147 k-points, 1,176-point k-mesh for the density of states): 56 s on 16 vCPUs (AMD EPYC).", "Together these used 35 vCPU-minutes."]}}